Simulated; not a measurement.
{"formula": "La2MgZn2", "space_group": "Cmmm", "property": "a calculation that gave no result", "of": {"calculation": "magnetocrystalline anisotropy", "settings": {"functional": "r2SCAN", "self-consistent": false}}, "method": {"name": "magnetocrystalline anisotropy, for the crystal as relaxed in r²SCAN", "program": "dft"}, "caution": "The crystal's structure or ground state is in some doubt; see the notes after the results.", "structure": {"cell": {"a": 4.6, "b": 15.374, "c": 3.744}, "sites": [["La", "4i", 0, 0.1291, 0], ["Mg", "2c", 0.5, 0, 0.5], ["Zn", "4j", 0, 0.2962, 0.5]], "relaxed_in": "r²SCAN", "starting_structure": "a calculated one from the Alexandria database"}, "ground_state": {"method": "r²SCAN", "program": "dft", "energy_above_hull_meV_per_atom": 33, "magnetic_order": "ferromagnetic"}, "notes_on_the_results": {"notes": ["The anisotropy is not settled, since the spins' response to spin–orbit coupling could not be solved.", "The remaining notes are on the crystal's structure and ground state.", "DFT often gives a metal weak moments that the real one lacks, so this one's may not be real."]}, "run_times": {"this_calculation": ["r²SCAN single point with force-theorem magnetic anisotropy, stopped by an error (5 atoms, 324 k-points, spin-polarised): 28 s on 16 vCPUs (AMD EPYC)."]}}